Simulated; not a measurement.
{"formula": "SrWO4", "space_group": "P4/nbm", "property": "point defect", "of": {"defect": "La on Sr's site"}, "method": {"name": "r²SCAN supercell at one k-point, searched from several starting structures in PBEsol, corrected for its size, and set against HSE06's band edges", "program": "VASP 6.6.1, with our DFT code for the band edges and the permittivity, and pydefect 0.10.1 for the correction"}, "notes": ["Charges from +1 to −1 were calculated, in a supercell of 48 atoms whose images lie 9.7 Å apart. There, at one mean-value k-point, away from Γ, VASP relaxed ten defect structures with PBEsol, and then, with r²SCAN, the best at each charge that the defect held. A relaxation stops, often at its first step in the second functional, once it is predicted to gain under 4 meV more in the first or 8 meV in the second, and that gain is counted. One that runs out of steps may have up to 50 meV left. The size correction (after Kumagai and Oba) uses a static permittivity of 8.8 to 9.4 by axis.", "Only the nearest neighbours are listed, so longer bonds may be left out. In such a compound of W, HSE06's gap may be too wide as well as too narrow, and the levels' depths err with it. The edges' error also passes into the formation energies of charged states, and of those with a shallow or localised carrier.", "The remaining notes are on the crystal's structure and ground state.", "In a wide-gap oxide of Ti, V, Nb, Ta, Mo or W, the gap in r²SCAN is typically 0 to 15% below the measured edge of absorption, by our tests."], "caution": "Some of these results are doubtful; see the notes after them.", "structure": {"origin_choice": 2, "cell": {"a": 5.864, "c": 5.079}, "sites": [["Sr", "2a", 0.25, 0.25, 0], ["W", "2d", 0.75, 0.25, 0.5], ["O", "8m", 0.0825, 0.9175, 0.2777]], "relaxed_in": "r²SCAN", "starting_structure": "a guess, made by putting other elements into another crystal's structure, and relaxing or resizing it with learned potentials"}, "values": {"host_band_gap_eV": 5.34, "stable_charges": [1, 0], "further_charges_may_be_stable": true, "transition_levels": [{"charges": "+1/0", "above_valence_band_eV": 4.24, "below_conduction_band_eV": 1.1, "kind": "electron localised at the defect"}], "formation_energy_with_fermi_level_at_valence_band_top_eV": {"+1": -3.63, "0": 0.61}, "formation_energy_with_fermi_level_in_mid_gap_eV": -0.96, "growth_for_these_energies": {"favours_the_defect": "most", "chemical_potentials_from_elements_at_0_K_eV": {"La": -4.78, "Sr": -3.79}, "in_equilibrium_with": ["elemental W", "solid La₂W₂O₉ from the Materials Project", "solid La₂WO₆ from the Materials Project"]}, "unpaired_electrons": {"+1": 0, "0": 1}, "capture_of_a_carrier": {"charge_before": 0, "captures": "hole", "zero_phonon_line_eV": 4.24, "relaxation_energy_eV": 1.02, "mean_phonon_energy_meV": 82, "huang_rhys_factor": 12.4, "classical_barrier_to_nonradiative_capture_eV": 2.53, "emission_peak_if_radiative_eV": 3.22, "emission_width_at_300_K_eV": 0.71}}, "ground_state": {"method": "r²SCAN", "program": "our DFT code", "energy_above_hull_meV_per_atom": 46, "magnetic_order": "none"}, "notes_on_the_results": {"notes": ["Aligned by the mean electrostatic potential, HSE06's valence-band top lies 0.72 eV below r²SCAN's, and its conduction-band bottom 0.39 eV above r²SCAN's, whose gap is 4.22 eV with the supercell's settings. These values leave out spin–orbit coupling, which narrows the ground state's gap by 0.03 eV. Unless it is said below, a deep level stays put while those edges move, so its depth changes by that edge's shift.", "At the level (+1/0) the electron is localised on a single W (one with 4 O neighbours). Its energy is taken from the orbital that it fills, in the distorted cell with that orbital empty, since r²SCAN would spread it out, and moves with the conduction-band bottom from r²SCAN to HSE06. It isn't known whether the defect can turn negative, since no starting structure put a second electron into the first one's distortion.", "At a charge of +1, it has 8 O at 2.51 Å, where Sr had 8 O at 2.60 Å. At a charge of 0 the defect has the localised electron. 68% of its orbital is on one W, with 19% in all on three O nearby. The W's 4 bonds to O, of 1.79 to 1.81 Å, lengthen by 0.06 Å.", "At a charge of 0 the defect can capture a hole from the valence-band top, which frees 4.24 eV. The atoms then move, by 1.9 amu^½ Å in mass-weighted distance, and give 1.02 eV to phonons, so the emission peaks at 3.22 eV. Of that relaxation, 0.36 eV is the correction for the cell's size, mostly for the ions' polarisation beyond it. The motion and its forces are only those within the cell. By the forces that set off that motion, the phonons' mean energy is 82 meV, and so the Huang–Rhys factor is 12. That makes the band 0.68 eV wide at half its height in the cold, and 0.71 eV at 300 K. The two states' parabolas cross 2.5 eV up, which is the classical barrier to capture without light. Any error in HSE06's gap passes into these energies. Stiff modes rule the phonons' mean energy, so the Huang–Rhys factor is a lower bound. The hole is taken from its band's edge, though by this method it first traps itself in this crystal, by 0.80 eV, which would lower the zero-phonon line by as much. In our tests in GaN, this method's emission peaks were 0.15 to 0.9 eV too low.", "Where La has a partly filled d or f shell, its levels are less sure, since r²SCAN misplaces such a shell. At a charge of −1 the extra electrons spread widely from each of the search's usual starting structures that settled in PBEsol, whose conduction band lies too low. So four distorted starting structures were relaxed again at a k-point where that band lies 0.11 eV higher. None gave a settled structure with those electrons localised in the gap. A DX centre isn't ruled out.", "By this method an electron also traps itself in the perfect crystal, by 0.61 eV, so no more than the rest of its depth binds it to the defect.", "O₂ is taken as no richer than at 1000 K and 1 bar, and all else is at 0 K. With the Fermi level less than 3.63 eV above the valence-band top its energy is below zero, so it would form until it had pushed the Fermi level back.", "The remaining notes are on the crystal's structure and ground state.", "The crystal's relaxation began in space group P2/c with 12 atoms in the primitive cell, and ended within 0.03 Å of the higher symmetry of space group P4/nbm.", "The crystal lies 46 meV per atom above another structure of this formula, one from the Materials Project in space group I4_1/a."], "on_the_method": {"known_error": "Twenty donors' levels were 0.15 eV from measured ones on average, but the seven deeper than 0.1 eV were 0.4 off and the worst 1.4; formation energies were 0.5 eV off for Schottky and Frenkel pairs, nearly all in halides, and a like calculation of neutral oxygen vacancies was 0.8 eV off."}}, "run_times": {"this_property": ["Our DFT code, r²SCAN single point (12 atoms, 48 k-points): 6 s on 4 vCPUs (AMD EPYC).", "Our DFT code, HSE06 single point with band energies (12 atoms, 36 k-points, bands at 1 k-point): 20 s on 16 vCPUs (AMD EPYC).", "Our DFT code, r²SCAN single point with band energies (12 atoms, 108 k-points, bands at 4 k-points): 7 s on 4 vCPUs (AMD EPYC).", "Our DFT code, r²SCAN DFPT Γ-point phonons, permittivity and Born charges with their ground state (12 atoms, 48 k-points, further k-points of its own for the field's response): 15 s on 16 vCPUs (AMD EPYC).", "pydefect, finite-size charge corrections, 13 runs: 2 to 4 s each on 4 vCPUs (AMD EPYC), summing to 35 s.", "Its runs, timed or not, include those on the perfect crystal, and any on an element, but not those behind its hull of competing phases."]}}